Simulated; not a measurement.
{"formula": "YPt5Sb", "space_group": "P4/mmm", "property": "phonon-limited electrical resistivity", "method": {"name": "Harmonic phonons and their coupling to the electrons by linear response in PBEsol, with spin–orbit coupling, and then the Boltzmann equation, whose result our own script scales to the converged plasma energy", "program": "dft", "known_error": "In our tests on 16 heavy metals it gave 0.6 to 1.3 times the measured resistivities, and typically 0.85 times."}, "notes": ["The mesh of phonons stands for a supercell 11 Å wide. The electrons' smearing of 0.4 eV, with which the phonons were calculated, can hide a weak charge-density wave. For the sums over the Fermi surface, the phonons and their coupling were interpolated onto a much denser mesh.", "The resistivity that is given without an axis is the inverse of the conductivity's mean over directions, the mean free path is a mean too, and the plasma energy a root mean square.", "In our tests on 19 superconductors, which were without spin–orbit coupling, λ in PBEsol missed the value inferred from experiment by a factor of 1.4 on average.", "It's in PBEsol since we don't run r²SCAN's linear response with spin–orbit coupling."], "caution": "Some of these results are doubtful; see the notes after them.", "values": {"resistivity_300K_microohm_cm": 21, "resistivity_by_axis_300K_microohm_cm": {"a": 25, "c": 16}, "resistivity_rise_300K_percent_per_K": 0.35, "resistivity_77K_microohm_cm": 4.3, "resistivity_of_8nm_wire_along_best_of_three_axes_300K_microohm_cm": 49, "current_weighted_mean_free_path_300K_nm": 33, "drude_lifetime_300K_fs": 46, "electronic_thermal_conductivity_by_wiedemann_franz_300K_W_per_m_K": 35, "plasma_energy_eV": 2.3, "plasma_energy_by_axis_eV": {"a": 2.0, "c": 2.7}, "root_mean_square_fermi_speed_1e6_m_per_s": 0.56, "states_of_both_spins_at_fermi_level_per_eV_per_atom": 0.11, "electron_phonon_coupling_lambda": 0.09, "transport_electron_phonon_coupling": 0.1, "phonon_energy_below_which_half_of_the_transport_coupling_lies_meV": 10, "phonon_energy_below_which_half_of_the_resistivity_at_77K_lies_meV": 9.2}, "structure": {"cell": {"a": 4.105, "c": 7.527}, "sites": [["Y", "1a", 0, 0, 0], ["Pt", "1c", 0.5, 0.5, 0], ["Pt", "4i", 0, 0.5, 0.2722], ["Sb", "1d", 0.5, 0.5, 0.5]], "relaxed_in": "r²SCAN", "starting_structure": "a guess, made by putting other elements into another crystal's structure, and relaxing or resizing it with learned potentials"}, "ground_state": {"method": "r²SCAN", "program": "dft", "energy_above_hull_meV_per_atom": 0, "magnetic_order": "none"}, "notes_on_the_results": {"notes": ["The values aren't for the structure given, but for the one to which it relaxes again in PBEsol without spin–orbit coupling, where its volume is 2.0% smaller.", "The density of states is averaged over much less than 0.1 eV, and a mean over that range differs from it.", "In μΩ cm, the resistivity is 1207 times the transport coupling, λ_tr, over the square of the plasma energy in eV, times 0.98 for how fully 300 K excites the phonons, and times 0.93 for the rest: the current favours the states that scatter least, and the bands change within kT of the Fermi level. The rise with temperature and the value at 77 K are by Ziman's formula, which at 77 K lay 10 to 80% above the full Boltzmann equation in our tests.", "The wire is a square one along c, the best of three directions at right angles, whose walls scatter every electron diffusely. Wires in other directions may differ: in our two tests on cubic metals, they gave up to 7% more in NiAl, and about twice as much in ReO₃.", "The mean free path isn't scaled to the converged plasma energy, and its convergence with the mesh for the Fermi surface wasn't checked. With an eighth of the points on the mesh for the Fermi surface, the resistivity comes out 2% lower, and changes by up to 3% along single directions, and the wire's differs by 1%. The full mesh's density of states is within 3% of the converged one. The phonons' own mesh wasn't refined. At q = (0, 0, 0.5), q = (0.5, 0, 0.5) and q = (0.5, 0.5, 0.5) in the reciprocal axes of the cell that is given, where a distortion would double the primitive cell, the phonons are merely interpolated, so an instability there could be missed."]}, "run_times": {"this_property": ["PBEsol single point, 2 runs (7 atoms): 7 s (64 k-points) and 16 s (720 k-points) on 4 vCPUs (Intel Xeon).", "PBEsol relaxation (7 atoms, 294 k-points, 5 steps): 17 s on 4 vCPUs (Intel Xeon).", "PBEsol+SOC DFPT electron–phonon coupling with its ground state, Boltzmann resistivity and Eliashberg equations (7 atoms, 216 k-points, 8-point q-mesh, 4,096-point fine k- and q-mesh): 87 min on 60 vCPUs (Intel Xeon).", "Together these used 87 vCPU-hours."]}}